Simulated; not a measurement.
{"formula": "LiAgMnCl4", "space_group": "Imma", "property": "effective masses", "method": {"name": "r²SCAN+U without spin–orbit coupling or phonons, as the bare bands' conductivity masses, averaged over each edge's carriers at 300 K", "program": "The DFT code and BoltzTraP2 26.3.1"}, "notes": ["A carrier's mass is the harmonic mean over directions.", "The distance to the next band is the least at one k-point, among the states within 0.1 eV of the edge.", "The moments are held in their order, which a real crystal may have lost at 300 K. Another order, even of nearly the same energy, can halve or double a heavy mass.", "These masses can depend strongly on the U, and with the same U two codes differed by a quarter in one of our tests. Real carriers in such a crystal may hop as small polarons, which are left out.", "The remaining notes are on the crystal's structure and ground state.", "In our tests on five chlorides and bromides, the gap in r²SCAN with a U was up to 1.5 eV too narrow.", "r²SCAN+U can choose the wrong magnetic order, or give one to a crystal that really has none."], "caution": "Some of these results are doubtful; see the notes after them.", "values": {"electron_mass_mₑ": 0.43, "electron_masses_by_direction_mₑ": {"along a": 0.42, "along c": 0.43, "along b": 0.45}, "electron_density_of_states_mass_mₑ": 0.42, "effective_density_of_conduction_states_at_300_K_per_cm3": 6.9e+18, "distance_to_the_next_conduction_band_of_its_spin_eV": 0.37, "hole_mass_mₑ": 3.6, "hole_masses_by_direction_mₑ": {"along a": 2.3, "along b": 4.7, "along c": 5.3}, "hole_density_of_states_mass_mₑ": 3.2, "effective_density_of_valence_states_at_300_K_per_cm3": 1.4e+20, "distance_to_the_next_valence_band_of_its_spin_eV": 0.08}, "structure": {"cell": {"a": 7.488, "b": 7.722, "c": 10.839}, "sites": [["Li", "4c", 0.25, 0.25, 0.25], ["Ag", "4e", 0, 0.25, 0.6477], ["Mn", "4a", 0, 0, 0], ["Cl", "8h", 0, 0.0288, 0.2306], ["Cl", "8i", 0.23, 0.25, 0.0041]], "relaxed_in": "r²SCAN+U (U = 1.7 eV on Mn)", "starting_structure": "a calculated one from the Alexandria database"}, "ground_state": {"method": "r²SCAN+U", "program": "dft", "energy_above_hull_meV_per_atom": 10, "magnetic_order": "antiferromagnetic"}, "notes_on_the_results": {"notes": ["The magnetic cell is twice as large as the crystal's primitive cell. That folds the bands, so the next band can be the same one, brought from another wavevector."], "on_the_method": {"known_error": "We have no test on magnets or on bands as narrow as its holes', whose masses depend strongly on the functional and the U, and whose real carriers often hop as small polarons."}}, "run_times": {"this_property": ["r²SCAN+U single point with band energies, 8 runs (28 atoms, 64 k-points, spin-polarised): from 22 s (bands at 17 k-points) to 2.9 min (bands at 160 k-points) on 16 vCPUs, summing to 12 min.", "BoltzTraP2, band interpolation and Boltzmann transport (28 atoms, 22 bands, 380 irreducible k-points): 10 s on 4 vCPUs (Intel Xeon).", "Together these used 3.3 vCPU-hours."]}}